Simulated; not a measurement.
{"formula": "Ba2ZnSi2O7", "space_group": "C2/c", "property": "relaxed structure and ground state", "method": {"name": "BLYP", "program": "dft", "in_general": "The crystal is relaxed with density functional theory in a plane-wave PAW code, using BLYP, a GGA functional, with spin. DFT starts from a learned potential's guess (PET-MAD or PET-OMat) where that lies near the starting structure, and from the starting structure too where the guess goes far. A few collinear magnetic orders are tried wherever a moment survives, and the relaxation keeps the starting symmetry unless such an order lowers it. All this is at 0 K, for perfectly ordered crystals, without zero-point energy, spin–orbit coupling, a Hubbard U or long-range dispersion forces."}, "structure": {"cell": {"a": 8.611, "b": 10.96, "c": 8.629, "beta": 110.75}, "sites": [["Ba", "8f", 0.2272, 0.0394, 0.4758], ["Zn", "4e", 0, 0.7421, 0.25], ["Si", "8f", 0.1122, 0.28, 0.1371], ["O", "4e", 0, 0.3325, 0.25], ["O", "8f", 0.027, 0.3496, 0.9571], ["O", "8f", 0.1071, 0.132, 0.1329], ["O", "8f", 0.2028, 0.1588, 0.7689]], "relaxed_in": "BLYP", "starting_structure": "a measured one from the Crystallography Open Database", "before_relaxation": {"space_group": "C2/c", "cell": {"a": 8.434, "b": 10.722, "c": 8.436, "beta": 111.3}, "sites": [["Ba", "8f", 0.226, 0.0427, 0.4738], ["Zn", "4e", 0, 0.7414, 0.25], ["Si", "8f", 0.114, 0.2821, 0.137], ["O", "4e", 0, 0.3332, 0.25], ["O", "8f", 0.0284, 0.3528, 0.9561], ["O", "8f", 0.1099, 0.1327, 0.1321], ["O", "8f", 0.1998, 0.1569, 0.7656]]}}, "values": {"volume_Å3_per_atom": 15.87, "density_g_per_cm3": 4.43, "formation_energy_eV_per_atom": -2.839, "band_gap_eV": 3.98, "least_direct_gap_eV": 4.13, "magnetic_order": "none"}, "measured": ["Measured at an unlisted temperature: a = 8.434 Å, b = 10.722 Å, c = 8.436 Å and β = 111.30° (Kaiser and Jeitschko, Zeitschrift für Kristallographie - New Crystal Structures 217, 25, 2002; COD 8100589). The relaxed volume is 7.2% larger. In the measured cell, the relaxed fractional coordinates put every atom within 0.04 Å of its measured place."], "notes_on_the_results": {"notes": ["Relaxed Ba₂ZnSi₂O₇: space group C2/c, 24 atoms in the primitive cell, 15.87 Å³ per atom, 4.43 g/cm³", "Neighbours: Ba has 8 O at 2.73 to 3.03 Å. Zn has 4 O (2 at 1.99 and 2 at 2.01 Å) [ZnO₄ tetrahedron, angles 100 to 119°]. Si has 4 O (1 at 1.62, 2 at 1.65 and 1 at 1.70 Å) [SiO₄ tetrahedron, angles 103 to 116°]. O1 has 2 Si at 1.70 Å (140° apart) and 2 Ba at 3.03 Å. O2 and O4 have 1 Si at 1.65 Å, 1 Zn at 1.99 to 2.01 Å (Si–O–Zn 119°) and 2 Ba at 2.77 to 2.92 Å. O3 has 1 Si at 1.62 Å and 3 Ba (1 at 2.73, 1 at 2.88 and 1 at 2.95 Å). The shortest Zn–Si distance is 3.14 Å, Si–Si 3.19 Å, Ba–Si 3.45 Å and Ba–Zn 3.94 Å.", "Formation energy: −2.839 eV per atom, from bcc Ba (space group Im-3m), hcp Zn (space group P6_3/mmc), Si (space group Fd-3m) and O₂ molecules.", "Magnetism: no moments survive from a start with parallel spins.", "Band gap (BLYP): 3.98 eV, indirect, from the zone-boundary point k = (0, 1, 0) to Γ. The least direct gap is 4.13 eV, at Γ. Here k is in the reciprocal axes of the conventional cell."]}, "run_times": {"this_calculation": ["The learned potential PET-MAD, first guess at the structure, which DFT may not use (24 atoms): 10 s on 4 vCPUs (Intel Xeon).", "BLYP single point (24 atoms, 30 k-points, spin-polarised): 14 s on 4 vCPUs (AMD EPYC).", "BLYP single point (24 atoms, 120 k-points): 8 s on 16 vCPUs (AMD EPYC).", "BLYP relaxation (24 atoms, 30 k-points, 7 steps): 8 s on 16 vCPUs (Intel Xeon).", "BLYP single point with band energies (24 atoms, 30 k-points, bands at 72 k-points): 10 s on 16 vCPUs (AMD EPYC).", "BLYP single point with band energies (24 atoms, 30 k-points, bands at 10 k-points): 10 s on 4 vCPUs (AMD EPYC).", "Together these used 9.2 vCPU-minutes."]}}